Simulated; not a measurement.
{"formula": "Pt3AlO8", "space_group": "R-3m", "property": "orbital make-up of the electronic states", "method": {"name": "r²SCAN+rVV10, with Löwdin's projections of the states", "program": "our DFT code", "known_error": "In our tests on 61 crystals, our DFT code and VASP agreed within 0.05 eV on a centre and 1 point on a share nine times in ten, but another choice of orbitals often changes a share by 10 to 60% of itself, and typically moves a centre by 0.1 eV, or by 0.3 for an early metal's d and 0.7 for a metal's p."}, "notes": ["Our DFT code projects the states on free atoms' orbitals, made orthogonal by Löwdin's method, and our own script averages over energy, so counts and shares are approximate.", "A shell's centre is the mean energy of the middle 80% of its filled states, over all its element's atoms, and its marks are the means around their 10% and 90% points. Its count includes its share of the bonds, so a formally empty shell has one too.", "What a shell has below the lowest energy that is counted, as in the 2s bands of N, O and F, is left out, so its count can be short.", "Energies are from the Fermi level, and states are counted down to −12 eV. A shell may have gaps between its marks, so its centre is a mean and needn't be a level. Weight in a distant band can pull a mark far out, and the centre too.", "Densities of states are of both spins, and are converged to about 5%, except beside narrow peaks and in dips. Those at the Fermi level are averaged over about 0.1 eV, so beside a steep edge they take in its tail.", "The rest of the states lies in shells that aren't named, such as most elements' outer s, or in no orbital, as between the atoms. Most metals' empty p shells aren't projected on, so their neighbours' counts and shares take in part of that weight.", "These states are calculated without spin–orbit coupling, which would split Pt 5d.", "The remaining notes are on the crystal's structure and ground state.", "Without a U, r²SCAN+rVV10 can turn an insulating oxide or halide with moments into a metal.", "r²SCAN+rVV10 can give a metal moments that are too large, or that the real one lacks, and can choose the wrong order."], "caution": "The crystal's structure or ground state is in some doubt; see the notes after the results.", "values": {"filled_shells": {"Pt 5d": {"electrons_per_atom": 7.5, "centre_eV": -3.74, "lower_mark_eV": -7.1, "upper_mark_eV": -0.6}, "Al 3p": {"electrons_per_atom": 0.6, "centre_eV": -4.57, "lower_mark_eV": -7.2, "upper_mark_eV": -0.9}, "O 2p": {"electrons_per_atom": 4.8, "centre_eV": -3.64, "lower_mark_eV": -6.9, "upper_mark_eV": -0.7}}, "states_at_the_fermi_level_per_eV_per_atom": 0.32, "mean_states_per_eV_per_atom_in_ranges_from_the_fermi_level": {"−1.5 to 0 eV": 0.8, "−0.3 to 0 eV": 0.79, "0 to 0.3 eV": 0.28, "0 to 1.5 eV": 0.056}, "shares_at_the_fermi_level_percent": {"O 2p": 56, "Pt 5d": 40, "Al 3p": 1, "the rest": 4}, "states_at_the_fermi_level_per_eV_per_atom_of_its_element": {"Pt 5d": 0.5, "Al 3p": 0.026, "O 2p": 0.26}}, "structure": {"cell": {"a": 6.08, "c": 12.816}, "sites": [["Pt", "9d", 0.5, 0, 0.5], ["Al", "3b", 0, 0, 0.5], ["O", "6c", 0, 0, 0.242], ["O", "18h", 0.1619, 0.8381, 0.5723]], "relaxed_in": "r²SCAN+rVV10", "starting_structure": "a calculated one from the Alexandria database"}, "ground_state": {"method": "r²SCAN+rVV10", "program": "our DFT code", "energy_above_hull_meV_per_atom": 162, "magnetic_order": "ferromagnetic", "kind_of_order_is_decided_in_this_method": false}, "notes_on_the_results": {"notes": ["Within 1.5 eV of the Fermi level the density of states, per eV and atom and averaged over about 0.1 eV, is highest (1.04) at −1.05 eV. Within 1.5 eV of the Fermi level it is lowest (0.000) at +1.30 eV.", "The remaining notes are on the crystal's structure and ground state.", "The magnetic order is undecided, since a rougher run with opposed spins, which are slight within the atomic spheres, ended near or below parallel spins and wasn't followed up.", "The ground state's Fermi level lies about 0.2 eV below a gap of about 2.0 eV, with 1 hole between them for every 12 atoms.", "Spin–orbit coupling takes the ground state's density of states at the Fermi level from 0.32 to 0.41 per eV per atom."]}, "run_times": {"this_property": ["Our DFT code, r²SCAN+rVV10 single point with density of states (12 atoms, 7×7×7 k-mesh, 14×14×14 k-mesh for the density of states, spin-polarised): 62 s on 16 vCPUs (Intel Xeon)."]}}